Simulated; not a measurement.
{"formula": "Ba2CaWN4", "space_group": "Fddd", "property": "a calculation that gave no result", "of": {"calculation": "a search for hops corrected by DFT", "settings": {"ion": "Ca", "by": "interstitial", "directions": 3}}, "method": {"name": "a search for hops corrected by DFT, for the crystal as relaxed in r²SCAN", "program": "UPET 0.3.1, and the DFT code"}, "notes": ["The remaining notes are on the crystal's structure and ground state.", "A real form can lie above another if it is made at high pressure or temperature. DFT can also misrank two forms, as r²SCAN puts rutile above anatase, and hcp Co above bcc.", "The gap in r²SCAN is typically 20 to 30% too narrow, by our tests."], "structure": {"origin_choice": 2, "cell": {"a": 10.842, "b": 11.998, "c": 17.967}, "sites": [["Ba", "16e", 0.3049, 0.125, 0.125], ["Ba", "16g", 0.125, 0.125, 0.5133], ["Ca", "16g", 0.125, 0.125, 0.2859], ["W", "16f", 0.125, 0.3825, 0.125], ["N", "32h", 0.0147, 0.0261, 0.3828], ["N", "32h", 0.1163, 0.2919, 0.2093]], "relaxed_in": "r²SCAN", "starting_structure": "a measured one from the Crystallography Open Database"}, "ground_state": {"method": "r²SCAN", "program": "dft", "energy_above_hull_meV_per_atom": 12, "magnetic_order": "none"}, "notes_on_the_results": {"notes": ["No barrier is given for interstitial Ca in all three directions, since what the learned potential takes for a saddle is, in DFT, lower than the place that it leads from, so the true saddle wasn't found. The search ran in the learned potential PET-MAD, in a supercell of 64 atoms that repeats every 10.8 Å, with the crystal's lattice held. The interstitial is made by adding Ca²⁺, against a uniform background charge. As the potential relaxes it in this supercell, without DFT, the interstitial can rest in several forms. Form A is at (0.43, 0.12, 0.03), with 4 N at 2.32 to 2.57 Å, 3 Ba at 2.93 to 3.33 Å, 1 W at 2.98 Å and 2 Ca at 3.19 to 3.50 Å (1 atom of Ba has moved 1.0 Å). Form B, which is 0.22 eV higher, is at (0.07, 0.33, 0.29), with 3 N at 2.22 to 2.46 Å, 1 more N at 2.61 Å, 1 Ba at 2.84 Å and 2 Ca at 2.85 to 3.00 Å (1 atom of Ba has moved 1.3 Å). Form C, which is 0.79 eV higher, is at (0.11, 0.11, 0.63), with 4 N at 2.27 to 2.38 Å, 2 Ba at 2.77 to 2.83 Å and 2 W at 2.91 to 3.02 Å. In r²SCAN, form A is the lowest, and form B is 0.15 eV higher and form C is 0.84 eV higher. Energies are counted from the interstitial's lowest form, and the potential's values, in the same supercell, are in brackets. Those values, all of the potential's other figures below and the lengths of the hops come from structures that the potential relaxed and DFT didn't. The interstitial's hops calculated in r²SCAN are one from form A to form B, of 1.29 Å, with its saddle at 0.08 eV (0.06); one from form A to form A, of 4.23 Å, at 0.82 eV (0.92); one from form B to form B, of 3.06 Å along ⟨012⟩, at 0.85 eV (0.86); one from form A to form C, of 2.66 Å, at 0.85 eV (0.84); one from form A to form B, of 3.31 Å, at 0.86 eV (0.84); one from form B to form B, in which 2 atoms move together, by 2.60 and 2.57 Å, at 0.98 eV (0.93); one from form A to form B, in which 2 atoms move together, by 3.07 and 2.60 Å, at 1.00 eV (0.98); another from form B to form B, in which 2 atoms move together, by 2.60 and 2.57 Å, at 1.00 eV (1.00); one from form A to form C, of 4.12 Å, at 1.33 eV (1.28); one from form B to form B, in which 2 atoms move together, by 2.57 and 2.57 Å, at 2.08 eV (2.04). The potential's own energies, on structures that it relaxed and DFT didn't, give 0.92 eV in this supercell. Taken as they stand, DFT's give a path in all three directions at 0.85 eV. That figure fails a check, so it may be far off, and doesn't count as a value. As the potential relaxes it, form C has equivalent places 0.4 Å apart, which the search counts as one. No saddle was sought for the step between them, so if the path needs that step, the barrier may be higher. In the supercell the potential has 0.99 eV for the saddle that limits its own easiest path, and on the same structures, with no atom moved, a second potential, PET-OMat, has 0.96 eV.", "The remaining notes are on the crystal's structure and ground state.", "The crystal lies 12 meV per atom above another structure of this formula, one built by analogy with a form of Ba₂CaMoN₄, in space group Pbca."]}, "run_times": {"this_calculation": ["The learned potential PET-MAD, relaxations and nudged elastic bands for an interstitial's hops, then single points of the smaller cell in PET-OMat (65 atoms, at least 15 paths, minima and saddles relaxed again with 257 atoms): 52 min on 16 vCPUs (AMD EPYC).", "The learned potential PET-MAD, finite-difference Hessian to precondition DFT's steps, 13 runs (65 atoms): 42 to 59 s each on 4 vCPUs (Intel Xeon), summing to 11 min.", "r²SCAN single point, 26 runs (65 atoms, 1 k-point, charged cell): 21 to 27 s each on 4 vCPUs (AMD EPYC), summing to 10 min.", "Together these used 15 vCPU-hours."]}}